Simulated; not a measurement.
{"formula": "ThCu4Au", "space_group": "F-43m", "property": "optical response and colour of a metal", "method": {"name": "r²SCAN", "program": "dft", "known_error": "In our tests on 21 metals, its reflectance near 633 nm missed the measured one by 4 percentage points in the median, but by 19 to 28 in copper, TiN and AuAl₂, and in an earlier test by 38 in VN."}, "notes": ["The spectrum is that of independent particles, without local fields or spin–orbit coupling. The free electrons' damping isn't calculated, but taken as 0.1 eV. The transitions between bands are smeared by 0.1 eV, and their lifetimes, which would smooth peaks and dips, are left out.", "A reflectance is a flat surface's at normal incidence, and the colour is that of its mirror reflection in daylight. They and ε are means over polarisations. The film is free-standing and has that mean ε, and the sunlight is AM1.5G. The sphere is far smaller than the wavelength, and a value for a range is a mean over photon energy.", "r²SCAN puts the filled d bands of Cu too high, so any transitions from them begin too low, in a true metal by some tenths of an eV.", "The lowest plasmon is taken as the first energy at which ε₁ rises through zero with an ε₂ under 2, or under 5 if that zero is sharp. The strongest peak of energy loss can lie far higher. Over 8 eV ε₁ often grazes zero, so the plasmon can be many eV wide, and another zero could have counted. Its energy hasn't been tested against measurement."], "values": {"unscreened_plasma_energy_of_free_electrons_eV": 4.16, "lowest_plasmon_eV": 11.89, "interband_onset_eV": null, "reflectance_percent": {"450 nm": 56, "550 nm": 63, "633 nm": 58, "650 nm": 57}, "permittivity_at_633_nm": {"ε1": 9.7, "ε2": 33}, "interband_ε2": {"0.5 eV": 24, "0.75 eV": 28, "1 eV": 18, "1.25 eV": 8.7, "1.5 eV": 26, "2 eV": 34, "3 eV": 12, "5 eV": 11}, "colour_CIELAB": {"L*": 83, "a*": -5, "b*": 5, "C*": 7}, "sunlight_absorbed_by_an_opaque_piece_percent": 44, "daylight_through_a_10_nm_film_percent": 14, "absorption_of_a_small_sphere_in_water_um2_per_um3": {"400 to 700 nm": 14, "700 to 1350 nm": 4.3}, "mean_interband_ε2_from_800_to_2500_nm": 20}, "structure": {"cell": {"a": 7.21}, "sites": [["Th", "4a", 0, 0, 0], ["Cu", "16e", 0.6233, 0.6233, 0.6233], ["Au", "4c", 0.25, 0.25, 0.25]], "relaxed_in": "r²SCAN", "starting_structure": "a calculated one from the Alexandria database"}, "ground_state": {"method": "r²SCAN", "program": "dft", "energy_above_hull_meV_per_atom": 0, "magnetic_order": "none"}, "notes_on_the_results": {"notes": ["The mean ε₁ first rises through zero at 1.08 eV, but with an ε₂ of 15 that is too damped to count as a plasmon. The lowest zero that is sharp, or has little loss, is the plasmon at 11.89 eV.", "Up to 8 eV, the mean ε₂ of the transitions between bands has local peaks of 29 at 0.7 eV, 35 at 2.1 eV and 11 at 5.0 eV. It is already over 1 at 0.3 eV, the lowest energy that is looked at, so no onset is given. A clear window, in which it stays under 1 just above the plasmon, is looked for only where the plasmon lies under 5 eV.", "Between 0.5 and 5 eV, a small sphere of it in water absorbs with its most prominent peak at 3.60 eV, where its cross-section for each volume is 39 μm² per μm³ and ε is 0.00 + 8.4i. The sphere's plasmon needs ε₁ near −3.5 and a small ε₂."]}, "run_times": {"this_property": ["r²SCAN single point with independent-particle optics (6 atoms, 9×9×9 k-mesh, 95 bands, k·p interpolation between the k-points): 62 s on 4 vCPUs (Intel Xeon)."]}}